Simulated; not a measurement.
{"formula": "ZnTa2O6", "space_group": "Pbcn", "property": "point defect", "of": {"defect": "O vacancy", "site": ["O", "8d", 0.2187, 0.4646, 0.5719]}, "method": {"name": "r²SCAN supercell at one k-point, searched from several starting structures in PBEsol, corrected for its size, and set against HSE06's band edges", "program": "VASP 6.6.1, with our DFT code for the band edges and the permittivity, and pydefect 0.10.1 for the correction", "known_error": "Seven anion vacancies' levels were 0.6 eV from measured ones on average; formation energies were 0.5 eV off for Schottky and Frenkel pairs, nearly all in halides, and a like calculation of neutral oxygen vacancies was 0.8 eV off."}, "notes": ["Charges from +2 to 0 were calculated, in a supercell of 144 atoms whose images lie 10.1 Å apart. There, at one mean-value k-point, away from Γ, VASP relaxed nine defect structures with PBEsol, and then, with r²SCAN, the best at each charge that the defect held. A relaxation stops, often at its first step in the second functional, once it is predicted to gain under 4 meV more in the first or 8 meV in the second, and that gain is counted. One that runs out of steps may have up to 50 meV left. The size correction (after Kumagai and Oba) uses a static permittivity of 27 to 52 by axis. Of three sites it is on the one that is lowest at a charge of +2, by 0.30 and 0.46 eV in PBEsol. Its other charges were started only there, and on another site its levels may differ.", "Only the nearest neighbours are listed, so longer bonds may be left out. In such a compound of Ta, HSE06's gap may be too wide as well as too narrow, and the levels' depths err with it. The edges' error also passes into the formation energies of charged states, and of those with a shallow or localised carrier.", "The remaining notes are on the crystal's structure and ground state.", "In a wide-gap oxide of Ti, V, Nb, Ta, Mo or W, the gap in r²SCAN is typically 0 to 15% below the measured edge of absorption, by our tests."], "caution": "Some of these results are doubtful; see the notes after them.", "values": {"host_band_gap_eV": 4.65, "stable_charges": [2, 0], "further_charges_may_be_stable": true, "transition_levels": [{"charges": "+2/0", "above_valence_band_eV": 3.54, "below_conduction_band_eV": 1.11}], "formation_energy_with_fermi_level_at_valence_band_top_eV": {"+2": -5.21, "0": 1.86}, "formation_energy_with_fermi_level_in_mid_gap_eV": -0.56, "growth_for_these_energies": {"favours_the_defect": "most", "chemical_potentials_from_elements_at_0_K_eV": {"O": -3.51}, "in_equilibrium_with": ["elemental Zn", "solid Ta₂O₅ (structure by analogy)"]}, "opposite_growth": {"chemical_potentials_from_elements_at_0_K_eV": {"O": -1.1}, "in_equilibrium_with": ["O₂ gas at 1000 K and 1 bar"], "adds_to_formation_energy_eV": 2.41}}, "structure": {"cell": {"a": 4.707, "b": 17.119, "c": 5.059}, "sites": [["Zn", "4c", 0, 0.1022, 0.25], ["Ta", "4c", 0, 0.444, 0.25], ["Ta", "4c", 0, 0.7802, 0.25], ["O", "8d", 0.2187, 0.4646, 0.5719], ["O", "8d", 0.2299, 0.1286, 0.5987], ["O", "8d", 0.239, 0.2106, 0.0738]], "relaxed_in": "r²SCAN", "starting_structure": "a measured one from the Crystallography Open Database"}, "ground_state": {"method": "r²SCAN", "program": "our DFT code", "energy_above_hull_meV_per_atom": 0, "magnetic_order": "none"}, "notes_on_the_results": {"notes": ["Aligned by the mean electrostatic potential, HSE06's valence-band top lies 0.80 eV below r²SCAN's, and its conduction-band bottom 0.35 eV above r²SCAN's, whose gap is 3.50 eV with the supercell's settings. These values leave out spin–orbit coupling, which narrows the ground state's gap by 0.09 eV. Unless it is said below, a deep level stays put while those edges move, so its depth changes by that edge's shift.", "The level (+2/0) takes more than one electron at once (negative U), and there the charge +1 lies 0.34 eV higher with its electron self-trapped (and its self-interaction taken out).", "At a charge of +2, its 2 nearest Ta (at first 1.96 to 2.08 Å away) move about 0.3 Å outwards, and its nearest Zn (at first 1.97 Å away) moves about 0.4 Å outwards. At a charge of 0, one Zn atom nearby moves 1.0 Å towards the site, and then has 3 O at 2.08 to 2.41 Å.", "The following capture's numbers are only for information, and aren't settled, since one of its two states is never stable. At a charge of +1 the defect can capture a hole from the valence-band top, which frees 3.88 eV. The atoms then move, by 6.5 amu^½ Å in mass-weighted distance, and give 1.61 eV to phonons, so the emission peaks at 2.27 eV. Of that relaxation, 0.25 eV is the correction for the cell's size, mostly for the ions' polarisation beyond it. The motion and its forces are only those within the cell. By the forces that set off that motion, the phonons' mean energy is 41 meV, and so the Huang–Rhys factor is 39. That makes the band 0.61 eV wide at half its height in the cold, and 0.74 eV at 300 K. The two states' parabolas cross 0.80 eV up, which is the classical barrier to capture without light. Any error in HSE06's gap passes into these energies. This capture is at the level (+2/+1), 3.88 eV above the valence-band top and 0.77 eV below the conduction-band bottom. That isn't among the levels above, since the state at a charge of +1 misses being stable by 0.34 eV where it comes nearest. In that state the electron traps itself. 31% of its orbital is on one Zn, with 11% on one Ta nearby. The Zn's 5 bonds to O, of 1.95 to 2.25 Å, lengthen by between 0.03 and 0.59 Å. The Zn moves 0.64 Å relative to those neighbours.", "No run was made at a negative charge, since the search stops where PBEsol shows no level of the defect's own for more electrons, so such a state isn't ruled out.", "With the Fermi level at the valence-band top, the formation energy is −1.33 eV at a charge of +1. By these runs that charge is never stable.", "O₂ is taken as no richer than at 1000 K and 1 bar, and all else is at 0 K. With the Fermi level less than 2.60 eV above the valence-band top its energy is below zero, so it would form until it had pushed the Fermi level back."]}, "run_times": {"this_property": ["Our DFT code, r²SCAN single point (36 atoms, 24 k-points): 17 s on 4 vCPUs (AMD EPYC).", "Our DFT code, HSE06 single point with band energies (36 atoms, 18 k-points, bands at 5 k-points): 3.6 min on 16 vCPUs (AMD EPYC).", "Our DFT code, r²SCAN single point with band energies (36 atoms, 50 k-points, bands at 4 k-points): 11 s on 16 vCPUs (AMD EPYC).", "Our DFT code, r²SCAN DFPT Γ-point phonons, permittivity and Born charges with their ground state (36 atoms, 24 k-points, further k-points of its own for the field's response): 2.3 min on 16 vCPUs (AMD EPYC).", "pydefect, finite-size charge corrections, 15 runs: 2 to 7 s each on 4 vCPUs, summing to 56 s.", "Its runs, timed or not, include those on the perfect crystal, and any on an element, but not those behind its hull of competing phases."]}}